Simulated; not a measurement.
{"formula": "K4CePu3O12", "space_group": "P-1", "property": "relaxed structure and formation energy", "method": {"name": "r²SCAN", "program": "dft", "known_error": "On compounds of Pa to Cm in our tests, with or without rVV10, it missed over 50 measured formation enthalpies by 0.07 to 0.08 eV per atom and 147 volumes by 2.2% on average."}, "notes": ["A learned potential took the relaxation's first steps, and DFT finished it. No distortion of lower symmetry was looked for, except any that an order of spins or orbitals brings, so the crystal may be unstable against one.", "The values with spin–orbit coupling rest on a further run, with no atom moved and the spins started along c. All the others leave it out. With Pa to Cm we haven't tested the coupling's effect on the formation energy against measurement, and it can differ much between functionals and between programs.", "The hull is built from a list of measured and predicted phases of these elements, in the same method. Most of those were relaxed by a learned potential and then loosely by DFT, which in a few left the potential's cell as it was.", "In our tests the cohesive energies of Th to Cm missed by up to 1 eV per atom.", "The density takes Pu's mass number as 244.", "A label such as K1 counts that element's sites, in the structure's order.", "The crystal's structure is within 0.1 Å of space group R-3.", "The formation energy is relative to bcc K, fcc Ce, distorted δ-Pu (not its usual form, antiferromagnetic in r²SCAN, unlike the real metal) and O₂ molecules.", "Our list of phases has no other structure of this formula, so none was compared.", "A partly filled 5f shell has several states in r²SCAN, and a calculation can end in one that is up to 0.1 eV per atom above the lowest, with another gap and another ranking of the magnetic orders. An order of the 5f electrons can distort a crystal far more here than it really does: in our tests it strained a cubic one by 3.5%.", "The moments on plutonium are the spins alone, without the orbital moment, which opposes the spin and is usually as large or larger. The real moments on plutonium, and their order, may be quite different, or they may vanish.", "Plutonium has no stable isotope, so this crystal is radioactive.", "With spin–orbit coupling a gap in r²SCAN is usually too narrow, so it needn't be nearer the real one than the gap without.", "r²SCAN can choose the wrong magnetic order, or give one to a crystal that really has none."], "caution": "Some of these results are doubtful; see the notes after them.", "values": {"formation_energy_eV_per_atom": -2.79, "energy_above_hull_meV_per_atom": 39, "cohesive_energy_eV_per_atom": 5.35, "band_gap_eV": 0.83, "density_g_per_cm3": 6.44, "volume_Å3_per_atom": 15.73, "magnetic_order": "ferrimagnetic", "kind_of_order_is_decided_in_this_method": false, "net_moment_μB_per_formula_unit": 2.0, "formation_energy_with_spin_orbit_eV_per_atom": -2.851, "band_gap_with_spin_orbit_eV": 0.64, "dimensions_of_bonding": 3, "is_polar": false, "nearest_neighbours_Å": {"Pu–O": 2.0, "Ce–O": 2.2, "K–O": 2.95}, "neighbours": {"K1, K2, K3 and K4": "12 O at 2.95 to 3.10 Å [KO₁₂ cuboctahedron]", "Ce": "6 O (2 at 2.20, 2 at 2.22 and 2 at 2.29 Å) [CeO₆ octahedron]", "Pu1": "6 O (4 at 2.00 and 2 at 2.19 Å) [PuO₆ octahedron]", "Pu2 and Pu3": "6 O at 2.06 to 2.28 Å [PuO₆ octahedron, uneven bonds]", "O1, O4 and O5": "1 Pu at 2.00 to 2.09 Å, 1 Ce at 2.20 to 2.29 Å and 4 K at 2.97 to 3.10 Å", "O2": "2 Pu at 2.00 and 2.28 Å (178° apart) and 4 K at 2.99 to 3.08 Å", "O3 and O6": "2 Pu at 2.06 to 2.22 Å (176 to 178° apart) and 4 K at 2.95 to 3.10 Å"}, "shortest_distances_of_other_pairs_Å": {"K–Ce": 3.71, "K–Pu": 3.71}, "lowest_mixture_of_other_formulas": [{"formula": "K2PuO4", "space_group": "I4/mmm", "share_of_atoms": 0.7, "formation_energy_eV_per_atom": -2.475, "structure_is_from": "the Materials Project"}, {"formula": "CePuO4", "space_group": "R-3m", "share_of_atoms": 0.3, "formation_energy_eV_per_atom": -3.654, "structure_is_from": "Alexandria"}], "energy_above_that_mixture_meV_per_atom": 39}, "structure": {"cell": {"a": 7.413, "b": 7.416, "c": 7.426, "alpha": 109.45, "beta": 109.46, "gamma": 109.43}, "sites": [["K", "1a", 0, 0, 0], ["K", "1e", 0.5, 0.5, 0], ["K", "1f", 0.5, 0, 0.5], ["K", "1g", 0, 0.5, 0.5], ["Ce", "1b", 0, 0, 0.5], ["Pu", "1c", 0, 0.5, 0], ["Pu", "1d", 0.5, 0, 0], ["Pu", "1h", 0.5, 0.5, 0.5], ["O", "2i", 0.0007, 0.2727, 0.7616], ["O", "2i", 0.2387, 0.5024, 0.2316], ["O", "2i", 0.2502, 0.7629, 0.0013], ["O", "2i", 0.2548, 0.2533, 0.491], ["O", "2i", 0.2604, 0.0072, 0.7595], ["O", "2i", 0.4928, 0.7357, 0.7384]], "relaxed_in": "r²SCAN", "before_relaxation": {"source": "a calculated one from the Alexandria database", "space_group": "Im-3m", "cell": {"a": 8.608}, "sites": [["K", "8c", 0.25, 0.25, 0.25], ["Ce", "2a", 0, 0, 0], ["Pu", "6b", 0, 0.5, 0.5], ["O", "12d", 0.25, 0, 0.5], ["O", "12e", 0.2612, 0, 0]]}}, "notes_on_the_results": {"notes": ["The crystal's relaxation began in space group Im-3m with 20 atoms in the primitive cell, and didn't keep that symmetry.", "Through its 6 O, Ce shares corners with 6 Pu. Through its 6 O, each Pu shares corners with 2 Ce and 4 Pu (Pu–O–Pu 176 to 178°). That count leaves out K.", "The magnetic order is undecided, since most of the net moment is that of Pu spins, alone or in chains or layers, on which the other spins' couplings largely cancel, and no order was obtained that differs only in that these alternate.", "Against the structure on which the magnetic orders were first compared, the lowest one's relaxation shifts atoms by up to 0.16 Å.", "The starting structure's symmetry leaves electrons in a partly filled degenerate level, so strains that split it were tried too, and led to this state.", "Spin–orbit coupling, which the search of orders leaves out, splits an f shell's levels by itself, so the real crystal may gain nothing by distorting.", "Whether the band gap is direct is left open, since the calculated cell is nearly 4 copies of a smaller one, whose bands it folds together. r²SCAN puts the filled 5f levels of plutonium too high and the empty ones too low, so the real gap may be much wider than r²SCAN's, as it was by 1.5 to 2 eV in our tests of three dioxides."]}, "run_times": {"relaxation_and_ground_state": ["The learned potential PET-OMat, first guess at the structure, which DFT may not use (20 atoms): 10 s on 4 vCPUs (AMD EPYC).", "r²SCAN single point, 13 runs (20 atoms): from 18 s (4×4×4 k-mesh, light settings) to 5.6 min (32 k-points, spin-polarised, light settings) on 4 vCPUs, summing to 18 min.", "r²SCAN single point, 29 runs (spin-polarised): from 23 s (20 atoms, 3×3×3 k-mesh) to 17 min (40 atoms, 30 k-points, light settings) on 16 vCPUs (Intel Xeon), summing to 99 min.", "r²SCAN relaxation, 11 runs (spin-polarised): from 57 s (20 atoms, 5×5×5 k-mesh, 5 steps) to 38 min (20 atoms, 60 k-points, 22 steps) on 16 vCPUs (Intel Xeon), summing to 98 min.", "r²SCAN relaxation, with its SCF unconverged (20 atoms, 60 k-points, spin-polarised): 2.2 min on 16 vCPUs (Intel Xeon).", "r²SCAN single point with band energies, 3 runs (20 atoms, spin-polarised): from 1.7 min (48 k-points, bands at 17 k-points) to 11 min (5×5×5 k-mesh, bands at 264 k-points) on 16 vCPUs (Intel Xeon), summing to 19 min.", "r²SCAN+SOC single point with band energies, 2 runs (20 atoms, 48 k-points): 7.0 min (bands at 17 k-points) and 1.8 h (with a search for the band edges over many further k-points) on 16 vCPUs (Intel Xeon).", "Together these used 90 vCPU-hours."]}}